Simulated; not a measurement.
{"formula": "Cu3(PO4)2", "space_group": "R3", "property": "refractive index and optical absorption", "method": {"name": "r²SCAN by independent particles, moved to HSE06's gap, without excitons, local fields, phonons or spin–orbit coupling", "program": "dft", "known_error": "We have no test on magnets, and in our tests on 54 other crystals with direct gaps over 1.2 eV, it missed the refractive index measured below the gap by 3% on average."}, "notes": ["The onsets share the error of HSE06's gap. In our tests on nine magnetic oxides of copper, HSE06's gap was always wider than the measured one, by 1.4 eV on average.", "The remaining notes are on the crystal's structure and ground state.", "r²SCAN can choose the wrong magnetic order, or give one to a crystal that really has none."], "caution": "Some of these results are doubtful; see the notes after them.", "structure": {"cell": {"a": 7.554, "c": 9.344}, "sites": [["Cu", "9b", 0.003, 0.7449, 0], ["P", "3a", 0, 0, 0.2551], ["P", "3a", 0, 0, 0.7494], ["O", "3a", 0, 0, 0.4126], ["O", "3a", 0, 0, 0.9264], ["O", "9b", 0.1922, 0.7444, 0.8556], ["O", "9b", 0.2052, 0.7619, 0.3739]], "relaxed_in": "r²SCAN", "starting_structure": "a guess, made by putting other elements into another crystal's structure, and relaxing or resizing it with learned potentials"}, "values": {"refractive_index_at_long_wavelengths": 1.85, "electronic_permittivity": 3.41, "refractive_index_at_589_nm": 1.91, "refractive_index_at_589_nm_by_polarisation": {"across c": 1.9, "along c": 1.95}, "birefringence_at_long_wavelengths": 0.05, "birefringence_at_589_nm": 0.06, "abbe_number": 15, "onset_of_direct_absorption_at_1_per_μm_eV": 3.53, "onset_above_band_gap_eV": 0.07, "onset_of_direct_absorption_at_10_per_μm_eV": 3.68, "direct_absorption_at_589_nm_per_μm": 0, "efficiency_of_an_ideal_solar_cell_0.5_μm_thick_by_direct_absorption_percent": 1.1}, "ground_state": {"method": "r²SCAN", "program": "dft", "energy_above_hull_meV_per_atom": 86, "magnetic_order": "antiferromagnetic"}, "notes_on_the_results": {"notes": ["Every transition is moved up by 2.23 eV, which makes the least direct gap 3.52 eV, as in HSE06. The band gap in HSE06 is 3.45 eV, and without phonons nothing is absorbed between the two.", "The transition across r²SCAN's least direct gap is weak: its Kane energy 2|p|²/m is 0.02 eV, as a mean over polarisations (0.00 across c and 0.06 along c). No transition at that point up to 3.0 eV higher has a mean Kane energy of 1 eV.", "The polarisations' onsets lie close together: their spread, from where one reaches 1 per μm to where all do, is 0.05 eV.", "Up to 11 eV, the mean ε₂, smoothed by 0.1 eV, has peaks of 3.7 at 4.2 eV, 1.0 at 6.5 eV and 0.90 at 8.1 eV.", "The shift exceeds the gap that it corrects, so the strength of the absorption near the edge is uncertain. Where that absorption is strong, the index is uncertain too, even at long wavelengths. In a magnet one shift for all transitions is crude, and those within an ion's own shell, which colour many such crystals, are missing.", "The order of its spins splits polarisations that the given structure makes alike, so the spread of the onsets is unsure, and the birefringence may owe something to that order.", "The remaining notes are on the crystal's structure and ground state.", "The crystal lies 86 meV per atom above another structure of this formula, one from the Materials Project in space group P-1.", "Without a U, the gap in r²SCAN of a compound with moments on an open d shell can be several times too narrow."]}, "run_times": {"this_property": ["HSE06 single point with band energies (26 atoms, 24 k-points, bands at 6 k-points, spin-polarised): 3.3 min on 16 vCPUs (Intel Xeon).", "r²SCAN single point with independent-particle optics (26 atoms, 128 k-points, 185 bands, k·p interpolation between the k-points, spin-polarised): 3.8 min on 16 vCPUs (Intel Xeon).", "r²SCAN single point with independent-particle optics (26 atoms, 128 k-points, 1 k-point for the optics, 33 empty bands, spin-polarised): 84 s on 16 vCPUs (Intel Xeon).", "Together these used 2.3 vCPU-hours."]}}